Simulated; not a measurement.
{"formula": "CuIn4", "space_group": "I4/mmm", "property": "electric field gradients and quadrupole couplings", "method": {"name": "r²SCAN", "program": "dft", "known_error": "In our tests on 74 crystals, 83 quadrupole couplings of various elements lay typically 10% from the measured ones, and within 25% four times in five, though small ones can be far off."}, "notes": ["Spin–orbit coupling is left out, which can move the gradients at and beside In. In our tests it moved some heavy elements' by next to nothing, and Bi's in Bi₂Se₃ by over half."], "caution": "Some of these results are doubtful; see the notes after them.", "values": {"sites": null}, "structure": {"cell": {"a": 4.394, "c": 12.302}, "sites": [["Cu", "2a", 0, 0, 0], ["In", "8g", 0, 0.5, 0.1299]], "relaxed_in": "r²SCAN", "starting_structure": "a calculated one, made by putting other elements into a structure from the Materials Project or the Crystallography Open Database and relaxing it with the learned potential PET-OMat"}, "ground_state": {"method": "r²SCAN", "program": "dft", "energy_above_hull_meV_per_atom": 22, "magnetic_order": "none"}, "notes_on_the_results": {"notes": ["The gradients are for atoms at rest. Vzz is the tensor's principal value of largest size, in 10²¹ V/m², and η its asymmetry. C_Q is the size of eQVzz/h, for ⁶³Cu, which has spin 3/2 and Q = −220 mb (Stone, IAEA, INDC(NDS)-0833, 2021). None is given as a value, since a gradient at Cu didn't settle.", "The gradient at Cu didn't settle, since its Vzz of about +0.38 changes by 0.12 on a coarser mesh of k-points.", "Vzz at other sites: In +8.19.", "At another element's site that isn't called unsure, a coarser mesh of k-points may change the gradient by up to a quarter, or by 0.04 × 10²¹ V/m² where it is small.", "The remaining notes are on the crystal's structure and ground state.", "The crystal's relaxation moved far from the starting structure.", "The crystal's relaxation began in space group Ccce with 10 atoms in the primitive cell, and ended within 0.03 Å of the higher symmetry of space group I4/mmm."]}, "run_times": {"this_property": ["r²SCAN single point with electric field gradients (5 atoms, 4,000 k-points): 16 s on 16 vCPUs (Intel Xeon).", "r²SCAN single point with electric field gradients (5 atoms, 1,600 k-points): 19 s on 4 vCPUs (Intel Xeon).", "Together these used 5.5 vCPU-minutes."]}}